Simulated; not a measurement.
{"formula": "MgSnF4", "space_group": "P-1", "property": "Bader charges", "method": {"name": "r²SCAN, with Bader's analysis of the density", "program": "our DFT code", "known_error": "In our tests on over 100 crystals, our DFT code's and VASP's mean charges of an element differed by 0.01 e in the median, and by about 0.3 e at most, in perchlorates, where our DFT code's match a calculation with all the electrons."}, "notes": ["Sites are numbered by element in the order of the structure's list, and are given only where an element's atoms differ by 0.05 e or more.", "A Bader charge is not an oxidation state: in a salt it's usually smaller, and in an alloy it also counts how the atoms share the space.", "Our own script averages the atoms' charges, and gives any maximum of the density on a bond between two like atoms of a non-metal or metalloid to those atoms.", "The values leave out spin–orbit coupling.", "The remaining notes are on the crystal's structure and ground state.", "The gap of a halide in r²SCAN is typically 25 to 35% too narrow, by our tests."], "caution": "The crystal's structure or ground state is in some doubt; see the notes after the results.", "structure": {"cell": {"a": 4.967, "b": 5.423, "c": 6.6, "alpha": 73.39, "beta": 71.06, "gamma": 89.87}, "sites": [["Mg", "1a", 0, 0, 0], ["Mg", "1e", 0.5, 0.5, 0], ["Sn", "2i", 0.231, 0.7337, 0.5722], ["F", "2i", 0.0183, 0.9669, 0.3066], ["F", "2i", 0.1864, 0.4475, 0.298], ["F", "2i", 0.2425, 0.3382, 0.8856], ["F", "2i", 0.3367, 0.8193, 0.8846]], "relaxed_in": "r²SCAN", "starting_structure": "a calculated one from the Alexandria database"}, "values": {"mean_charges_e": {"Mg": 1.8, "Sn": 1.62, "F": -0.85}, "charges_of_unlike_sites_e": {"F1": -0.83, "F2": -0.82, "F3": -0.88, "F4": -0.88}, "mean_basin_volumes_Å3": {"Mg": 4.5, "Sn": 20.1, "F": 13.9}}, "ground_state": {"method": "r²SCAN", "program": "our DFT code", "energy_above_hull_meV_per_atom": 25, "magnetic_order": "none"}, "notes_on_the_results": {"notes": ["The remaining notes are on the crystal's structure and ground state.", "Learned potentials relaxed some other structures of this formula and put them higher, and DFT didn't calculate them, so one may still be lower."]}, "run_times": {"this_property": ["Our DFT code, r²SCAN single point with Bader charges (12 atoms, 280 k-points): 10 s on 16 vCPUs (AMD EPYC)."]}}